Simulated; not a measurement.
{"formula": "CsRb2LaF6", "space_group": "C2/m", "property": "band gap", "method": {"name": "HSE06, without phonons or spin–orbit coupling, but for the values that name the coupling", "program": "dft"}, "structure": {"cell": {"a": 11.945, "b": 6.987, "c": 6.997, "beta": 123.86}, "sites": [["Cs", "2a", 0, 0, 0], ["Rb", "4i", 0.2476, 0, 0.7128], ["La", "2d", 0, 0.5, 0.5], ["F", "4i", 0.2928, 0, 0.1455], ["F", "8j", 0.0853, 0.2705, 0.3717]], "relaxed_in": "r²SCAN", "starting_structure": "a calculated one from the Alexandria database"}, "values": {"band_gap_eV": 7.58, "gap_type": "direct", "valence_top_at": "Γ", "conduction_bottom_at": "Γ", "least_direct_gap_eV": 7.58, "band_gap_with_spin_orbit_eV": 7.5}, "ground_state": {"method": "r²SCAN", "program": "dft", "energy_above_hull_meV_per_atom": 61, "band_gap_eV": 6.38, "magnetic_order": "none"}, "notes_on_the_results": {"notes": ["The gap with spin–orbit coupling is HSE06's, less the 0.08 eV that the coupling takes from the gap in r²SCAN on this structure."], "on_the_method": {"known_error": "In our tests on 19 halides to which it gave over 6 eV, HSE06 was 2 eV narrower than the measured gap on average."}}, "run_times": {"this_property": ["HSE06 single point with band energies (10 atoms, 3×3×3 k-mesh, bands at 5 k-points): 13 s on 16 vCPUs (Intel Xeon).", "r²SCAN+SOC single point with band energies (10 atoms, 48 k-points, with a search for the band edges over many further k-points): 11 s on 16 vCPUs (Intel Xeon).", "Together these used 6.4 vCPU-minutes.", "Of these, the runs added for a study of the band edges with spin–orbit coupling (methods run: r²SCAN+SOC) used 2.9 vCPU-minutes.", "A calculation may also rest on runs that weren't added for it."]}}